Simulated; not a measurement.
{"formula": "Li2PaBr6", "space_group": "P-31m", "property": "magnetic ground state among collinear orders", "method": {"name": "r²SCAN+rVV10", "program": "dft", "known_error": "On compounds of Ce, Yb and the actinides in our tests, it told rightly whether a magnet has a net moment or is an antiferromagnet in 29 of 41, and gave moments to 30 of 43 that have no magnetic order. Its competing phases and elements may have used any of our builds. Put on one zero, their energies agreed within 0.13 meV per atom in nine of ten, but about one magnetic run in fifty ended in another state."}, "notes": ["The moments are spins alone, and a site's is that within a sphere whose radius is about 0.4 of its atom's shortest bond.", "The values with spin–orbit coupling rest on a further run, with no atom moved and the spins started along c. All the others leave it out.", "Few compounds of Pa have been made, so a missing competing phase is likelier than usual.", "A partly filled 5f shell has several states in r²SCAN, and a calculation can end in one that is up to 0.1 eV per atom above the lowest, with another gap and another ranking of the magnetic orders.", "The moments on protactinium are the spins alone, without the orbital moment, which opposes the spin and is usually as large or larger. The real moments on protactinium, and their order, may be quite different, or they may vanish.", "r²SCAN puts the filled 5f levels of protactinium too high and the empty ones too low, so the real gap may be much wider than r²SCAN's, as it was by 1.5 to 2 eV in our tests of three dioxides.", "With spin–orbit coupling a gap in r²SCAN+rVV10 is usually too narrow, so it needn't be nearer the real one than the gap without."], "caution": "Some of these results are doubtful; see the notes after them.", "values": {"magnetic_order": "ferromagnetic", "kind_of_order_is_decided_in_this_method": false, "net_moment_μB_per_formula_unit": 1.0, "magnetisation_T": 0.045, "site_moments_μB": {"Pa": 0.97}, "with_spin_orbit": {"sizes_of_spin_moments_μB": {"Pa": 0.9}, "net_spin_moment_μB_per_formula_unit": 0.93}, "without_it_on_the_same_k_points": {"sizes_of_spin_moments_μB": {"Pa": 0.97}, "net_spin_moment_μB_per_formula_unit": 1.0}, "list_of_orders": [{"order": "spins opposed in all of the Pa–Pa pairs at 6.32 Å and none at 6.87 Å", "energy_meV_per_magnetic_atom": -0.1}, {"order": "parallel spins", "energy_meV_per_magnetic_atom": 0}, {"order": "spins opposed in none of the Pa–Pa pairs at 6.32 Å and 2/3 at 6.87 Å", "energy_meV_per_magnetic_atom": 0.1}, {"order": "spins opposed in all of the Pa–Pa pairs at 6.32 Å and 2/3 at 6.87 Å", "energy_meV_per_magnetic_atom": 0.1}]}, "structure": {"cell": {"a": 6.869, "c": 6.32}, "sites": [["Li", "2c", "1/3", "2/3", 0], ["Pa", "1a", 0, 0, 0], ["Br", "6k", 0.3397, 0, 0.2463]], "relaxed_in": "r²SCAN+rVV10", "starting_structure": "a guess, made by putting other elements into another crystal's structure, and relaxing or resizing it with learned potentials"}, "ground_state": {"method": "r²SCAN+rVV10", "program": "dft", "energy_above_hull_meV_per_atom": 0}, "notes_on_the_results": {"notes": ["By their coarse meshes of k-points, the list's energies can be several meV off.", "The lowest orders that were compared lie within 1 meV per magnetic atom of each other, so in this method the crystal would order only below about 10 K, if at all, unless other pairs of spins couple more strongly.", "The magnetic order is undecided, since the lowest states are too close to rank with confidence. One of them has opposed spins and no net moment, and the values are for another.", "No state is clearly lower than this one, of those found from five collinear starts. The list's distances and energies, per Pa, are from rougher runs with fewer k-points, on the structure relaxed from parallel spins. With the full k-points, and relaxed only where that promised a gain, the best other state lies 0.1 meV per Pa lower. That is so slight that parallel spins are shown by convention. The list leaves out the state without moments, which lies at +609."]}}